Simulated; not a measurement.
{"formula": "ScRh4PdGa2", "space_group": "P4/mmm", "property": "orbital make-up of the electronic states", "method": {"name": "r²SCAN, with Löwdin's projections of the states", "program": "our DFT code", "known_error": "In our tests on 61 crystals, our DFT code and VASP agreed within 0.05 eV on a centre and 1 point on a share nine times in ten, but another choice of orbitals often changes a share by 10 to 60% of itself, and typically moves a centre by 0.1 eV, or by 0.3 for an early metal's d and 0.7 for a metal's p."}, "notes": ["Our DFT code projects the states on free atoms' orbitals, made orthogonal by Löwdin's method, and our own script averages over energy, so counts and shares are approximate.", "A shell's centre is the mean energy of the middle 80% of its filled states, over all its element's atoms, and its marks are the means around their 10% and 90% points. Its count includes its share of the bonds, so a formally empty shell has one too.", "Energies are from the Fermi level, and states are counted down to −12 eV, or −17 for Sc 3d, Ga 4s and Ga 4p. A shell may have gaps between its marks, so its centre is a mean and needn't be a level. Weight in a distant band can pull a mark far out, and the centre too.", "Densities of states are of both spins, and are converged to about 5%, except beside narrow peaks and in dips. Those at the Fermi level are averaged over about 0.1 eV, so beside a steep edge they take in its tail.", "The rest of the states lies in shells that aren't named, such as most elements' outer s, or in no orbital, as between the atoms. Most metals' empty p shells aren't projected on, so their neighbours' counts and shares take in part of that weight.", "The d shell of Sc is wide enough to take in part of the neighbours' states, so its weight in the filled states and at the Fermi level can be too high."], "caution": "The crystal's structure or ground state is in some doubt; see the notes after the results.", "values": {"filled_shells": {"Sc 3d": {"electrons_per_atom": 1.8, "centre_eV": -2.82, "lower_mark_eV": -5.7, "upper_mark_eV": -0.9}, "Rh 4d": {"electrons_per_atom": 8.4, "centre_eV": -2.54, "lower_mark_eV": -4.6, "upper_mark_eV": -0.8}, "Pd 4d": {"electrons_per_atom": 9.2, "centre_eV": -3.02, "lower_mark_eV": -4.9, "upper_mark_eV": -0.7}, "Ga 4s": {"electrons_per_atom": 1.2, "centre_eV": -6.97, "lower_mark_eV": -8.4, "upper_mark_eV": -1.6}, "Ga 4p": {"electrons_per_atom": 2.2, "centre_eV": -3.62, "lower_mark_eV": -5.4, "upper_mark_eV": -1.0}}, "states_at_the_fermi_level_per_eV_per_atom": 0.75, "mean_states_per_eV_per_atom_in_ranges_from_the_fermi_level": {"−1.5 to 0 eV": 1.0, "−0.3 to 0 eV": 0.77, "0 to 0.3 eV": 0.6, "0 to 1.5 eV": 0.41}, "shares_at_the_fermi_level_percent": {"Rh 4d": 67, "Pd 4d": 22, "Ga 4p": 6, "Sc 3d": 3, "Ga 4s": 1, "the rest": 2}, "states_at_the_fermi_level_per_eV_per_atom_of_its_element": {"Sc 3d": 0.18, "Rh 4d": 1.0, "Pd 4d": 1.3, "Ga 4s": 0.02, "Ga 4p": 0.17}}, "structure": {"cell": {"a": 4.352, "c": 6.103}, "sites": [["Sc", "1a", 0, 0, 0], ["Rh", "4i", 0, 0.5, 0.2542], ["Pd", "1d", 0.5, 0.5, 0.5], ["Ga", "1b", 0, 0, 0.5], ["Ga", "1c", 0.5, 0.5, 0]], "relaxed_in": "r²SCAN", "starting_structure": "a calculated one from the Open Quantum Materials Database"}, "ground_state": {"method": "r²SCAN", "program": "our DFT code", "energy_above_hull_meV_per_atom": 80, "magnetic_order": "ferromagnetic"}, "notes_on_the_results": {"notes": ["Within 1.5 eV of the Fermi level the density of states, per eV and atom and averaged over about 0.1 eV, is highest (1.63) at the lower end of that range. Within 1.5 eV of the Fermi level it is lowest (0.19) at +0.45 eV.", "The remaining notes are on the crystal's structure and ground state.", "DFT often gives a metal weak moments that the real one lacks, so this one's may not be real."]}, "run_times": {"this_property": ["Our DFT code, r²SCAN single point with density of states (8 atoms, 384 k-points, 2,475-point k-mesh for the density of states, spin-polarised): 31 s on 16 vCPUs (Intel Xeon)."]}}